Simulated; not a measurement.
{"formula": "Pb2MnReO6", "space_group": "I4mm", "property": "a calculation that gave no result", "of": {"calculation": "magnetocrystalline anisotropy", "settings": {"functional": "r2SCAN", "self-consistent": false}}, "method": {"name": "magnetocrystalline anisotropy, for the crystal as relaxed in r²SCAN+U (U = 1.7 eV on Mn)", "program": "dft"}, "notes": ["The remaining notes are on the crystal's structure and ground state.", "The magnetic orders were compared without spin–orbit coupling, which is strong on Re, and can change which is lowest.", "r²SCAN+U can choose the wrong magnetic order, or give one to a crystal that really has none."], "caution": "The crystal's structure or ground state is in some doubt; see the notes after the results.", "structure": {"cell": {"a": 5.642, "c": 8.754}, "sites": [["Pb", "4b", 0, 0.5, 0], ["Mn", "2a", 0, 0, 0.2348], ["Re", "2a", 0, 0, 0.6912], ["O", "2a", 0, 0, 0.4643], ["O", "2a", 0, 0, 0.8931], ["O", "8c", 0.2435, 0.2435, 0.6651]], "relaxed_in": "r²SCAN+U (U = 1.7 eV on Mn)", "starting_structure": "a calculated one from the Materials Project"}, "ground_state": {"method": "r²SCAN+U", "program": "dft", "energy_above_hull_meV_per_atom": 6, "magnetic_order": "antiferromagnetic"}, "notes_on_the_results": {"notes": ["The anisotropy is not settled, since spin–orbit coupling cants the spins or mixes the levels too strongly for second variation to hold. Second variation gives K = −0.093 MJ/m³, which isn't given as a value. Spin–orbit coupling is added to the collinear state by second variation. In r²SCAN the spin moments within atomic spheres are Mn ±3.94, Re ±0.31, O3 ±0.03, O2 ±0.05 μB. This calculation leaves out the U, so its moments and gap differ from the ground state's. The magnetic atoms are taken to be those of Mn. Without spin–orbit coupling, and on a rough k-mesh, the gap is about 0.3 eV. The finest k-mesh has 600 points, with 155 empty bands and a smearing of 0.05 eV.", "The remaining notes are on the crystal's structure and ground state.", "The crystal's relaxation began in space group Fm-3m with 10 atoms in the primitive cell, and didn't keep that symmetry.", "Against the structure on which the magnetic orders were first compared, the lowest one's relaxation strains the crystal by up to 7.5% and shifts atoms by up to 0.38 Å.", "The crystal has moments on Re, which has no U, and in our tests on such compounds so narrow a gap in r²SCAN+U was typically a seventh of HSE06's."]}, "run_times": {"this_calculation": ["r²SCAN single point with force-theorem magnetic anisotropy, 2 runs (20 atoms, 75 k-points, spin-polarised): 84 s and 5.3 min (600-point k-mesh for the non-self-consistent bands) on 16 vCPUs (AMD EPYC).", "pymatgen, Ewald sums of magnetic dipoles: 1 s on 4 vCPUs (AMD EPYC).", "Together these used 1.8 vCPU-hours."]}}